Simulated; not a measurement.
{"material": "amorphous InGaZnO₄", "defect": "Os in place of In", "method": "These results are calculated by density functional theory, in the hybrid HSE06 unless a key names another functional. The film is modelled by 6 periodic cells, with no surface, which were chosen from 8 for a low energy and a wide gap. First the learned potential PET-MAD-S 1.6 quenched them from the melt at about 60 K/ps, with springs to keep hot anions from pairing. r²SCAN then aged each by keeping whichever of over 100 local disturbances lowered it, and r²SCAN+rVV10 relaxed it to zero stress. Plain r²SCAN then relaxed its atoms once more. Each site is a random In atom of a cell. The film only relaxes about the defect, and isn't melted or annealed with it, so an impurity that was there during growth may be bonded otherwise. Our plane-wave PAW DFT code relaxed each charge at fixed volume and spin, first in r²SCAN (500 eV) from distorted starts and from the neighbouring charges' structures, and then in HSE06 (450 eV) from the best of those, at the k-point (¼, ¼, ¼), with Γ too for the band edges. Spin–orbit coupling and zero-point motion are left out. Charged cells have Kumagai and Oba's correction, and vertical levels that of Gake et al., both in our own code, with the film's dielectric constants from perturbation theory in r²SCAN, at Γ in one to three of its cells.", "known_error": "In our tests, mostly on vacancies, H and main-group guests in oxides and nitrides, a site's thermodynamic level in HSE06 moved by 0.05 eV in VASP at the same structures (root mean square), by 0.2 in a cell four times as large, and by 0.2 with 60% more starts, which moved a mean of six sites by 0.1. Most hardly moved, and a few by 1 eV or more. Those starts moved HSE06's vertical levels by 0.4 eV, and formation energies in both HSE06 and r²SCAN by 0.2, apart from two sites in Si₃N₄. Where we compared them, HSE06's gaps of such cells lay from about 1.5 eV under measured ones (SiO₂ and AlN) to about 1 over (Nb₂O₅), so whether a level near an edge is in a real film's gap isn't settled.", "check_against_measurements": "In HSE06, eleven vertical levels in amorphous oxides were 0.9 eV from measured absorption, photoemission and detrapping energies (root mean square), which misses our bar of 0.6, though an absorption also has the attraction that these leave out. The error in a change was 1.2 eV, against 2.1 for predicting none. HSE06's thermodynamic levels in two silicate glasses failed against redox potentials in melts: under 80% of pairs were in order, and changes were worse than predicting none. A melt compensates each charge and these cells don't, and the errors follow the defect's charge, by about 1 eV for each unit.", "definitions": "A level is the Fermi level at which two relaxed charges are equal in energy, whatever barrier lies between them. A vertical level keeps the atoms of its first charge, and has no attraction between electron and hole. Each method's edges are its own highest filled and lowest empty levels of the same cell with nothing added. They can be tail states, and they and the film's own traps can lie on the miscoordinated atoms that a fast quench leaves. U is the level at which a charge gains an electron less that at which it loses one. It is given only at sites where every carrier is on or beside the defect, and the spin on the Os changes in both steps with no bond between anions made or broken, so its mean needn't be the difference of the mean levels. A carrier counts as spread if under about half of it lies in a sphere of 15 atoms' volume. So small a cell can't hold a shallow, hydrogen-like state. A state with no unpaired electron is spin-restricted. Each method has its own state of each charge, which is the lowest that it found, except that one with a spread carrier has to be 0.7 eV lower to count, and one with a carrier trapped elsewhere 0.5 eV. Charges that weren't tried can be lower, as the film itself can trap further carriers. A bond is any contact within 0.45 Å of the covalent radii's sum that no third atom bridges at over 80°. Formation energies have the Fermi level at the method's own valence edge, and exchange atoms with hcp Os and tetragonal In. They leave out what the glass itself gained, where undoing the defect shows a gain. If the Os held all the change, its formal valence would be the charge plus 3. An atom's spin or share is that in its Voronoi cell.", "charges_tried": ["+3", "+2", "+1", "0", "−1"], "site": "2 of 6", "place_angstrom": [1.58, 4.73, 0.12], "bonds_of_the_In_that_was_there_in_r2scan": "O at 2.09, O at 2.12, O at 2.19, O at 2.22, O at 2.26, O at 2.46 Å", "the_host_cells_atoms_by_number_of_bonds_in_r2scan": {"Ga": {"4": 6, "5": 8, "6": 1}, "In": {"5": 10, "6": 5}, "O": {"3": 24, "4": 36}, "Zn": {"4": 9, "5": 6}}, "structure_before_relaxing_made_from_the_r2scan_host": {"lattice_angstrom": [[10.762, 0.066, 0.097], [0.063, 10.805, 0.177], [0.095, 0.18, 10.939]], "positions_angstrom": {"Ga1": [2.59, 1.94, 9.95], "Ga2": [9.46, 5.18, 1.3], "Ga3": [8.39, 5.13, 3.94], "Ga4": [1.26, 4.55, 8.1], "Ga5": [6.29, 9.72, 11.12], "Ga6": [4.01, 0.73, 1.12], "Ga7": [6.74, 2.55, 2.58], "Ga8": [10.68, 6.8, 5.81], "Ga9": [8.2, 8.57, 4.91], "Ga10": [0.87, 7.82, 10.65], "Ga11": [3.27, 10.95, 4.59], "Ga12": [10.82, 9.31, 8.26], "Ga13": [5.03, 8.96, 6.16], "Ga14": [10.84, 10.17, 5.41], "Ga15": [7.65, 3.0, 7.92], "In16": [9.28, 6.02, 9.02], "In17": [0.11, 2.49, 3.29], "In18": [4.53, 4.32, 8.61], "In19": [3.79, 6.86, 1.08], "In20": [5.02, 1.25, 7.4], "In21": [2.47, 7.81, 7.76], "In22": [6.45, 4.66, 0.59], "In23": [7.12, 6.26, 6.6], "In24": [5.58, 7.35, 9.18], "In25": [9.94, 1.98, 0.24], "In26": [10.5, 1.49, 8.12], "In27": [7.66, 9.73, 8.04], "In28": [9.11, 10.71, 2.88], "In29": [1.54, -0.77, 1.87], "O30": [0.79, 1.58, 9.8], "O31": [6.65, 2.2, 6.33], "O32": [8.01, 4.81, 7.81], "O33": [10.56, 5.55, 7.14], "O34": [3.7, 5.92, 4.23], "O35": [1.93, 3.27, 3.97], "O36": [2.5, 5.78, 7.56], "O37": [8.74, 2.41, 9.47], "O38": [5.19, 3.3, 3.35], "O39": [0.21, 6.23, 1.0], "O40": [3.24, 0.99, 2.78], "O41": [0.17, 4.73, 9.59], "O42": [0.91, 6.65, 4.17], "O43": [9.47, 10.35, 9.03], "O44": [1.7, 10.01, 4.28], "O45": [2.45, 6.85, 10.43], "O46": [6.78, 5.02, 4.88], "O47": [5.78, 6.3, 1.88], "O48": [5.98, 2.78, 8.81], "O49": [10.55, 3.63, 1.44], "O50": [3.52, 1.16, 5.84], "O51": [9.92, 0.97, 4.46], "O52": [4.34, 8.73, 8.19], "O53": [4.11, 3.74, 6.53], "O54": [4.89, 8.53, 10.82], "O55": [5.25, 6.01, 7.52], "O56": [10.02, 9.07, 4.0], "O57": [6.51, 7.97, 5.59], "O58": [0.98, 3.03, 7.03], "O59": [4.65, 9.75, 4.46], "O60": [8.87, 6.41, 2.65], "O61": [7.66, 8.47, 0.38], "O62": [3.41, 2.37, 0.53], "O63": [7.3, 1.08, 3.52], "O64": [8.87, 6.82, 5.34], "O65": [8.54, 0.46, 0.73], "O66": [9.07, 2.29, 6.86], "O67": [7.85, 4.05, 2.41], "O68": [2.81, 10.54, 0.41], "O69": [7.53, 7.61, 8.38], "O70": [5.66, 10.69, 1.51], "O71": [9.84, 4.11, 4.41], "O72": [6.04, 10.35, 6.89], "O73": [6.3, 2.59, 0.79], "O74": [10.92, 0.94, 1.97], "O75": [0.5, 8.24, 6.59], "O76": [1.64, 9.1, 9.21], "O77": [10.29, 7.79, 9.43], "O78": [2.63, 3.78, 9.35], "O79": [3.59, 0.92, 8.82], "O80": [8.37, 5.52, 10.86], "O81": [0.57, 10.71, 7.01], "O82": [2.87, 4.91, 1.76], "O83": [3.44, 7.96, 5.93], "O84": [5.09, 5.59, 10.27], "O85": [6.61, 10.75, 9.64], "O86": [8.71, 9.92, 6.14], "O87": [10.83, 8.96, 1.07], "O88": [7.55, 9.1, 3.23], "O89": [2.63, 8.15, 2.28], "Zn90": [9.31, 9.74, 10.92], "Zn91": [3.38, 3.04, 2.48], "Zn92": [2.5, 2.79, 5.85], "Zn93": [7.36, 7.53, 2.01], "Zn94": [2.01, 5.19, 3.55], "Zn95": [7.1, 1.61, 10.35], "Zn96": [2.75, 7.88, 4.16], "Zn97": [6.07, 10.35, 3.41], "Zn98": [5.56, 3.35, 5.28], "Zn99": [5.35, 5.39, 3.52], "Zn100": [10.04, 3.86, 6.28], "Zn101": [10.63, 7.55, 2.73], "Zn102": [8.13, 1.13, 5.47], "Zn103": [3.49, 9.87, 9.66], "Zn104": [3.84, 5.79, 6.11], "Os105": [1.58, 4.73, 0.12]}}, "gap_in_hse06_ev": 2.61, "gap_in_r2scan_ev": 1.39, "levels": [{"charges": "+3/+2", "above_valence_edge_in_hse06_ev": 0.47, "below_conduction_edge_in_hse06_ev": 2.14, "above_valence_edge_in_r2scan_ev": -0.11}, {"charges": "+2/+1", "above_valence_edge_in_hse06_ev": 1.77, "below_conduction_edge_in_hse06_ev": 0.84, "above_valence_edge_in_r2scan_ev": 1.04}, {"charges": "+1/0", "above_valence_edge_in_hse06_ev": 3.04, "below_conduction_edge_in_hse06_ev": -0.43, "notes_on_hse06": ["Here it lies above the conduction edge, so charge 0 is at best metastable."]}, {"charges": "0/−1", "above_valence_edge_in_hse06_ev": 3.96, "below_conduction_edge_in_hse06_ev": -1.35, "notes_on_hse06": ["Here it lies above the conduction edge, so charge −1 is at best metastable."]}], "vertical_levels": [{"from_charge": "+3", "to_charge": "+2", "above_valence_edge_in_hse06_ev": 1.87, "below_conduction_edge_in_hse06_ev": 0.74}, {"from_charge": "+2", "to_charge": "+3", "above_valence_edge_in_hse06_ev": -0.53, "below_conduction_edge_in_hse06_ev": 3.14, "notes_on_hse06": ["Here it lies within the valence band."]}, {"from_charge": "+2", "to_charge": "+1", "above_valence_edge_in_hse06_ev": 2.6, "below_conduction_edge_in_hse06_ev": 0.02}, {"from_charge": "+1", "to_charge": "+2", "above_valence_edge_in_hse06_ev": 0.94, "below_conduction_edge_in_hse06_ev": 1.68}, {"from_charge": "0", "to_charge": "+1", "above_valence_edge_in_hse06_ev": 2.05, "below_conduction_edge_in_hse06_ev": 0.57}, {"from_charge": "−1", "to_charge": "0", "above_valence_edge_in_hse06_ev": 3.35, "below_conduction_edge_in_hse06_ev": -0.74, "notes_on_hse06": ["Here it lies within the conduction band."]}], "u_by_charge_in_hse06_ev": {"+2": 1.29, "+1": 1.27, "0": 0.92}, "states_in_hse06": [{"charge": "+3", "unpaired_electrons": 0, "carriers": "on or beside the defect", "lowest_of_the_charges_tried_at_fermi_levels": "below 0.47 eV", "formation_energy_in_r2scan_ev": 0.85, "correction_included_in_hse06_ev": 1.3, "bonds_of_the_added_Os": "O at 1.71, O at 1.84, O at 1.85, O at 1.92, O at 2.16, O at 2.23 Å", "other_minima": [{"uncorrected_energy_over_this_in_hse06_ev": 0.0, "unpaired_electrons": 2}, {"uncorrected_energy_over_this_in_hse06_ev": 0.58, "unpaired_electrons": 4, "carriers": "some trapped elsewhere in the film"}], "unpaired_electrons_tried_in_either_method": [0, 2, 4], "starts": {"HSE06": 3, "r²SCAN": 16}, "largest_force_ev_per_angstrom": 0.028, "relaxed_positions_of_atoms_that_moved_over_0.15_angstrom": {"Ga1": [2.6, 2.04, 10.06], "Ga2": [9.21, 4.95, 1.36], "Ga3": [8.51, 5.13, 4.04], "Ga15": [7.61, 3.07, 8.07], "In16": [9.14, 6.18, 9.05], "In18": [4.33, 4.48, 8.55], "In19": [3.98, 6.99, 0.93], "In20": [4.94, 1.04, 7.36], "In21": [2.46, 7.87, 7.53], "In22": [6.28, 4.42, 0.02], "In24": [5.52, 7.46, 8.99], "In25": [10.01, 1.82, 0.26], "O31": [6.5, 2.24, 6.66], "O32": [8.21, 4.83, 7.7], "O33": [10.65, 5.67, 7.26], "O34": [3.61, 5.73, 4.05], "O36": [2.62, 5.82, 7.66], "O39": [0.06, 6.07, 0.92], "O40": [3.19, 0.81, 2.75], "O41": [0.24, 4.93, 9.68], "O45": [2.28, 6.66, 10.56], "O48": [6.08, 3.47, 9.14], "O49": [10.61, 3.63, 1.23], "O52": [4.27, 8.84, 7.98], "O54": [4.82, 8.67, 10.6], "O62": [3.57, 2.33, 0.6], "O67": [8.24, 3.8, 2.62], "O71": [10.05, 4.24, 4.55], "O73": [6.48, 2.58, 0.88], "O78": [2.49, 3.92, 9.58], "O79": [3.65, 1.06, 8.9], "O82": [2.33, 4.52, 1.48], "O83": [3.51, 7.79, 5.76], "O84": [4.89, 5.85, 10.23], "O89": [2.72, 8.1, 2.13], "Zn91": [3.4, 2.8, 2.61], "Zn94": [1.81, 5.02, 3.87], "Zn95": [7.26, 1.51, 10.5], "Zn96": [2.8, 7.73, 3.99], "Zn100": [9.91, 3.97, 6.46], "Zn101": [10.49, 7.56, 2.8], "Os105": [1.28, 4.88, 0.19]}}, {"charge": "+2", "unpaired_electrons": 3, "carriers": "on or beside the defect", "lowest_of_the_charges_tried_at_fermi_levels": "above 0.47 eV and below 1.77 eV", "formation_energy_in_r2scan_ev": 0.74, "correction_included_in_hse06_ev": 0.57, "bonds_of_the_added_Os": "O at 1.92, O at 1.93, O at 1.93, O at 1.94, O at 2.07, O at 2.09 Å", "atoms_with_most_spin": [{"atom": "Os105", "spin": 2.07}, {"atom": "O82", "spin": 0.2, "from_the_added_atom_angstrom": 1.9, "bonds": "Os at 1.93, Zn at 2.06, Zn at 2.24, In at 2.39 Å"}, {"atom": "O41", "spin": 0.15, "from_the_added_atom_angstrom": 1.9, "bonds": "Ga at 1.87, Os at 1.94, In at 2.19 Å"}, {"atom": "O45", "spin": 0.13, "from_the_added_atom_angstrom": 1.9, "bonds": "Ga at 1.88, Os at 1.93, In at 2.24 Å"}], "other_minima": [{"uncorrected_energy_over_this_in_hse06_ev": 0.38, "unpaired_electrons": 1}], "unpaired_electrons_tried_in_either_method": [1, 3], "starts": {"HSE06": 3, "r²SCAN": 11}, "largest_force_ev_per_angstrom": 0.011, "relaxed_positions_of_atoms_that_moved_over_0.15_angstrom": {"Ga2": [9.27, 4.99, 1.34], "Ga15": [7.62, 3.07, 8.08], "In16": [9.17, 6.15, 9.06], "In18": [4.32, 4.47, 8.57], "In20": [4.89, 1.11, 7.32], "In21": [2.45, 7.85, 7.58], "In22": [6.29, 4.39, 0.05], "In24": [5.51, 7.43, 9.05], "O31": [6.52, 2.24, 6.64], "O32": [8.2, 4.83, 7.7], "O33": [10.65, 5.68, 7.19], "O34": [3.7, 5.81, 4.12], "O36": [2.62, 5.79, 7.68], "O39": [0.11, 6.08, 0.96], "O41": [0.16, 4.95, 9.61], "O45": [2.25, 6.64, 10.52], "O47": [5.78, 6.14, 1.77], "O48": [6.08, 3.43, 9.15], "O49": [10.73, 3.65, 1.21], "O52": [4.26, 8.81, 8.06], "O54": [4.78, 8.58, 10.69], "O62": [3.6, 2.36, 0.56], "O67": [8.29, 3.8, 2.57], "O71": [10.03, 4.22, 4.55], "O73": [6.47, 2.55, 0.89], "O77": [10.19, 7.88, 9.51], "O78": [2.46, 3.92, 9.65], "O82": [2.59, 4.86, 1.61], "O83": [3.48, 7.86, 5.8], "O84": [4.88, 5.78, 10.22], "O89": [2.72, 8.13, 2.16], "Zn95": [7.25, 1.47, 10.51], "Zn96": [2.81, 7.8, 4.02], "Zn100": [9.91, 3.97, 6.45], "Os105": [1.32, 4.83, 0.16]}}, {"charge": "+1", "unpaired_electrons": 2, "carriers": "on or beside the defect", "lowest_of_the_charges_tried_at_fermi_levels": "above 1.77 eV", "formation_energy_in_r2scan_ev": 1.78, "correction_included_in_hse06_ev": 0.15, "bonds_of_the_added_Os": "O at 1.94, O at 1.95, O at 1.96, O at 1.99, O at 2.19, O at 2.25 Å", "atoms_with_most_spin": [{"atom": "Os105", "spin": 1.47}, {"atom": "O82", "spin": 0.15, "from_the_added_atom_angstrom": 2.0, "bonds": "Os at 1.96, Zn at 2.03, Zn at 2.18, In at 2.33 Å"}, {"atom": "O41", "spin": 0.15, "from_the_added_atom_angstrom": 1.9, "bonds": "Ga at 1.87, Os at 1.95, In at 2.17 Å"}], "unpaired_electrons_tried_in_either_method": [0, 2, 4], "starts": {"HSE06": 1, "r²SCAN": 10}, "largest_force_ev_per_angstrom": 0.035, "relaxed_positions_of_atoms_that_moved_over_0.15_angstrom": {"Ga2": [9.28, 5.0, 1.36], "Ga15": [7.63, 3.07, 8.07], "In18": [4.34, 4.45, 8.56], "In20": [4.88, 1.13, 7.31], "In22": [6.31, 4.38, 0.04], "In25": [10.04, 1.85, 0.27], "O31": [6.52, 2.24, 6.62], "O32": [8.2, 4.83, 7.71], "O33": [10.65, 5.65, 7.2], "O39": [0.09, 6.08, 0.98], "O41": [0.17, 4.9, 9.62], "O45": [2.3, 6.67, 10.48], "O47": [5.76, 6.16, 1.78], "O48": [6.1, 3.4, 9.14], "O49": [10.65, 3.6, 1.31], "O54": [4.79, 8.56, 10.71], "O62": [3.6, 2.36, 0.53], "O67": [8.19, 3.86, 2.57], "O71": [9.99, 4.21, 4.53], "O73": [6.47, 2.53, 0.88], "O78": [2.52, 3.86, 9.52], "O82": [2.63, 4.89, 1.64], "O84": [4.92, 5.75, 10.22], "Zn95": [7.27, 1.46, 10.5], "Zn96": [2.81, 7.8, 4.04], "Zn100": [9.94, 3.95, 6.43], "Os105": [1.33, 4.82, 0.18]}}, {"charge": "0", "unpaired_electrons": 1, "carriers": "on or beside the defect", "bonds_of_the_added_Os": "O at 1.96, O at 2.04, O at 2.05, O at 2.05, O at 2.26, O at 2.33 Å", "atoms_with_most_spin": [{"atom": "Os105", "spin": 0.8}], "other_minima": [{"uncorrected_energy_over_this_in_hse06_ev": 0.1, "unpaired_electrons": 1, "carriers": "some spread over the cell"}, {"uncorrected_energy_over_this_in_hse06_ev": 0.11, "unpaired_electrons": 3, "carriers": "some away from the defect"}, {"uncorrected_energy_over_this_in_hse06_ev": 0.21, "unpaired_electrons": 3, "carriers": "some away from the defect"}], "unpaired_electrons_tried_in_either_method": [1, 3, 5], "starts": {"HSE06": 6, "r²SCAN": 14}, "largest_force_ev_per_angstrom": 0.023, "relaxed_positions_of_atoms_that_moved_over_0.15_angstrom": {"O39": [0.2, 6.07, 1.01], "O45": [2.39, 6.69, 10.47], "Os105": [1.41, 4.78, 0.17]}}, {"charge": "−1", "unpaired_electrons": 0, "carriers": "on or beside the defect", "formation_energy_in_r2scan_ev": 6.61, "correction_included_in_hse06_ev": 0.12, "bonds_of_the_added_Os": "O at 2.03, O at 2.04, O at 2.06, O at 2.12, O at 2.32, O at 2.37 Å", "other_minima": [{"uncorrected_energy_over_this_in_hse06_ev": -0.45, "unpaired_electrons": 2, "carriers": "some away from the defect"}, {"uncorrected_energy_over_this_in_hse06_ev": 0.0, "unpaired_electrons": 4, "carriers": "some away from the defect"}], "unpaired_electrons_tried_in_either_method": [0, 2, 4], "starts": {"HSE06": 3, "r²SCAN": 14}, "largest_force_ev_per_angstrom": 0.041, "relaxed_positions_of_atoms_that_moved_over_0.15_angstrom": {"Ga1": [2.56, 2.13, 9.94], "Ga13": [5.06, 8.98, 5.97], "O32": [7.84, 4.81, 7.91], "O36": [2.3, 5.83, 7.38], "O45": [2.39, 6.7, 10.46], "O52": [4.17, 8.73, 8.38], "O54": [4.96, 8.42, 10.94], "O59": [4.7, 9.83, 4.34], "O62": [3.6, 2.32, 0.42], "O72": [5.9, 10.27, 6.96], "O73": [6.44, 2.66, 0.79], "Zn91": [3.38, 3.11, 2.3], "Zn103": [3.29, 9.97, 9.61], "Os105": [1.39, 4.79, 0.12]}}]}